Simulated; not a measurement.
{"formula": "Cs2NaTlF6", "space_group": "Fm-3m", "property": "Bader charges", "method": {"name": "r²SCAN, with Bader's analysis of the density", "program": "our DFT code", "known_error": "In our tests on over 100 crystals, our DFT code's and VASP's mean charges of an element differed by 0.01 e in the median, and by about 0.3 e at most, in perchlorates, where our DFT code's match a calculation with all the electrons."}, "notes": ["A Bader charge is not an oxidation state: in a salt it's usually smaller, and in an alloy it also counts how the atoms share the space.", "Our own script averages the atoms' charges, and gives any maximum of the density on a bond between two like atoms of a non-metal or metalloid to those atoms.", "The values leave out spin–orbit coupling.", "The remaining notes are on the crystal's structure and ground state.", "The gap of a halide in r²SCAN is typically 25 to 35% too narrow, by our tests."], "structure": {"cell": {"a": 8.99}, "sites": [["Cs", "8c", 0.25, 0.25, 0.25], ["Na", "4a", 0, 0, 0], ["Tl", "4b", 0.5, 0.5, 0.5], ["F", "24e", 0.2576, 0, 0]], "relaxed_in": "r²SCAN", "starting_structure": "a calculated one from the Materials Project"}, "values": {"mean_charges_e": {"Cs": 0.92, "Na": 0.91, "Tl": 1.89, "F": -0.77}, "mean_basin_volumes_Å3": {"Cs": 32.4, "Na": 8.2, "Tl": 14.5, "F": 15.7}}, "ground_state": {"method": "r²SCAN", "program": "our DFT code", "energy_above_hull_meV_per_atom": 0, "magnetic_order": "none"}, "run_times": {"this_property": ["Our DFT code, r²SCAN single point with Bader charges (10 atoms, 6×6×6 k-mesh): 6 s on 4 vCPUs (AMD EPYC)."]}}